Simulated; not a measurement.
{"material": "amorphous Zr₀.₇Ta₀.₃O₂.₁₅ on GaN", "family": "amorphous insulators on GaN and silicon carbide", "design": {"channel": "GaN", "host": "Zr", "guest": "Ta", "share": 0.3, "nitrogen": 0}, "what": "one periodic stack of amorphous Zr₀.₇Ta₀.₃O₂.₁₅ and GaN(0001), with two interfaces", "formula": "Ga120Ta10Zr23H18N120O80", "method": "Quenched from the melt with the learned potential PET-MAD, and partly relaxed in r²SCAN with the channel's inner planes held. The barriers use this stack's line-up, HSE06 edges for the channel, and dielectric-dependent PBE0 edges for the vibrating glass. The channel is two mirrored halves, whose backs are capped with hydrogen and face each other across a gap.", "check_against_measurements": {"summary": "Barriers for holes were compared with 18 photoemission values from three groups, mostly of simple oxides on GaN. A change of insulator within one group's values was 0.63 eV off, against 1.03 eV for predicting no change, but among the metal oxides alone it was hardly better than predicting no change. Barriers for electrons failed the same check (1.6 eV off, no better than no change), and oxynitrides, the interface's own dipole and the other properties are unchecked.", "properties": {"barrier for holes": {"bar": "missed, with an error in a change of 0.63 eV, where 0.5 was allowed and predicting no change gives 1.03", "least_change_taken_as_resolved": "0.65 eV"}}, "failed": {"barrier for electrons": "an error in a change of 1.63 eV, against a bar of 0.50 and 1.60 for predicting no change"}}, "known_limit": "Against 12 measured cases on GaN and SiC, ten of this method's conduction edges were within about 0.8 eV, as often high as low. MgO's was about 3 eV too low, and that of an oxide of Al and Ti 1.5 eV too high. So a change in the barrier for electrons between insulators was no better than predicting none.", "caveats": ["By our own rule, a cell is partly crystallised if its cations' strongest Bragg peak is over half a perfect crystal's. Glassy ones have 0.15 to 0.4 of it, and some lie between.", "The hybrid's gaps of these glasses can miss those of real films by about 2 eV either way. Silica's is 9.9 eV against a measured 8.9 (Afanas'ev and Stesmans, 2000), and MgO's barriers on GaN are 2.3 eV for holes and 0.1 for electrons, against a measured 1.2 and 2.8 (Supardan and colleagues, 2019)."], "against_photoemission": "This very pair wasn't compared. In the check's ZrO₂ on GaN, the insulator's conduction edge over the channel's valence edge is 0.32 eV below one group's measured value, and the barrier for holes is 0.75 eV above one group's measured value. This design may miss by another amount.", "quench_ps": 13.8, "partly_crystallised": false, "strongest_bragg_peak_of_the_cations": 0.317, "barriers_ev": {"electrons": 1.953, "holes": 0.513}, "r2scan_gap_at_one_k_point_ev": 2.368, "largest_force_left_ev_angstrom": 0.102, "structure_from_learned_potential": {"lattice_angstrom": [[9.567, 5.524, 0.0], [-9.567, 5.524, 0.0], [0.0, 0.0, 45.283]], "sites_fractional": [["Ga", 0.999, 0.498, 0.6199], ["Ga", 0.1692, 0.8364, 0.6189], ["Ga", 0.9989, 0.996, 0.6195], ["Ga", 0.1672, 0.3364, 0.6175], ["Ga", 0.3331, 0.67, 0.6218], ["Ga", 0.3304, 0.1671, 0.6191], ["Ga", 0.4996, 0.498, 0.6202], ["Ga", 0.6666, 0.8324, 0.6119], ["Ga", 0.4972, 0.0012, 0.6219], ["Ga", 0.6649, 0.3346, 0.6206], ["Ga", 0.8354, 0.664, 0.6194], ["Ga", 0.8345, 0.166, 0.6191], ["N", 0.1672, 0.6667, 0.6062], ["N", 0.334, 0.0015, 0.6048], ["N", 0.1627, 0.1655, 0.6053], ["N", 0.3362, 0.5058, 0.6059], ["N", 0.4995, 0.8351, 0.6064], ["N", 0.4985, 0.334, 0.6049], ["N", 0.6675, 0.6651, 0.6054], ["N", 0.834, 0.9975, 0.6042], ["N", 0.666, 0.1659, 0.6069], ["N", 0.8324, 0.4974, 0.6054], ["N", 0.9999, 0.8314, 0.6051], ["N", 0.9991, 0.3333, 0.6045], ["Ga", 0.1666, 0.6663, 0.5628], ["Ga", 0.3334, 0.0004, 0.5623], ["Ga", 0.1665, 0.1664, 0.5622], ["Ga", 0.3342, 0.5014, 0.5626], ["Ga", 0.4977, 0.8337, 0.562], ["Ga", 0.4999, 0.3332, 0.5623], ["Ga", 0.6668, 0.6645, 0.5615], ["Ga", 0.8354, 0.0014, 0.5611], ["Ga", 0.6662, 0.1666, 0.5632], ["Ga", 0.8331, 0.499, 0.5624], ["Ga", 0.0003, 0.8331, 0.5622], ["Ga", 0.9999, 0.3338, 0.562], ["N", 0.0, 0.5, 0.5481], ["N", 0.1667, 0.8333, 0.5481], ["N", 0.0, 0.0, 0.5481], ["N", 0.1667, 0.3333, 0.5481], ["N", 0.3333, 0.6667, 0.5481], ["N", 0.3333, 0.1667, 0.5481], ["N", 0.5, 0.5, 0.5481], ["N", 0.6667, 0.8333, 0.5481], ["N", 0.5, 0.0, 0.5481], ["N", 0.6667, 0.3333, 0.5481], ["N", 0.8333, 0.6667, 0.5481], ["N", 0.8333, 0.1667, 0.5481], ["Ga", 0.0, 0.5, 0.5049], ["Ga", 0.1667, 0.8333, 0.5049], ["Ga", 0.0, 0.0, 0.5049], ["Ga", 0.1667, 0.3333, 0.5049], ["Ga", 0.3333, 0.6667, 0.5049], ["Ga", 0.3333, 0.1667, 0.5049], ["Ga", 0.5, 0.5, 0.5049], ["Ga", 0.6667, 0.8333, 0.5049], ["Ga", 0.5, 0.0, 0.5049], ["Ga", 0.6667, 0.3333, 0.5049], ["Ga", 0.8333, 0.6667, 0.5049], ["Ga", 0.8333, 0.1667, 0.5049], ["N", 0.1667, 0.6667, 0.4908], ["N", 0.3333, 1.0, 0.4908], ["N", 0.1667, 0.1667, 0.4908], ["N", 0.3333, 0.5, 0.4908], ["N", 0.5, 0.8333, 0.4908], ["N", 0.5, 0.3333, 0.4908], ["N", 0.6667, 0.6667, 0.4908], ["N", 0.8333, 1.0, 0.4908], ["N", 0.6667, 0.1667, 0.4908], ["N", 0.8333, 0.5, 0.4908], ["N", 0.0, 0.8333, 0.4908], ["N", 1.0, 0.3333, 0.4908], ["Ga", 0.1667, 0.6667, 0.4475], ["Ga", 0.3333, 1.0, 0.4475], ["Ga", 0.1667, 0.1667, 0.4475], ["Ga", 0.3333, 0.5, 0.4475], ["Ga", 0.5, 0.8333, 0.4475], ["Ga", 0.5, 0.3333, 0.4475], ["Ga", 0.6667, 0.6667, 0.4475], ["Ga", 0.8333, 1.0, 0.4475], ["Ga", 0.6667, 0.1667, 0.4475], ["Ga", 0.8333, 0.5, 0.4475], ["Ga", 0.0, 0.8333, 0.4475], ["Ga", 1.0, 0.3333, 0.4475], ["N", 0.0, 0.5, 0.4334], ["N", 0.1667, 0.8333, 0.4334], ["N", 0.0, 0.0, 0.4334], ["N", 0.1667, 0.3333, 0.4334], ["N", 0.3333, 0.6667, 0.4334], ["N", 0.3333, 0.1667, 0.4334], ["N", 0.5, 0.5, 0.4334], ["N", 0.6667, 0.8333, 0.4334], ["N", 0.5, 0.0, 0.4334], ["N", 0.6667, 0.3333, 0.4334], ["N", 0.8333, 0.6667, 0.4334], ["N", 0.8333, 0.1667, 0.4334], ["Ga", 0.0, 0.5, 0.3902], ["Ga", 0.1667, 0.8333, 0.3902], ["Ga", 0.0, 0.0, 0.3902], ["Ga", 0.1667, 0.3333, 0.3902], ["Ga", 0.3333, 0.6667, 0.3902], ["Ga", 0.3333, 0.1667, 0.3902], ["Ga", 0.5, 0.5, 0.3902], ["Ga", 0.6667, 0.8333, 0.3902], ["Ga", 0.5, 0.0, 0.3902], ["Ga", 0.6667, 0.3333, 0.3902], ["Ga", 0.8333, 0.6667, 0.3902], ["Ga", 0.8333, 0.1667, 0.3902], ["N", 0.1667, 0.6667, 0.3761], ["N", 0.3333, 1.0, 0.3761], ["N", 0.1667, 0.1667, 0.3761], ["N", 0.3333, 0.5, 0.3761], ["N", 0.5, 0.8333, 0.3761], ["N", 0.5, 0.3333, 0.3761], ["N", 0.6667, 0.6667, 0.3761], ["N", 0.8333, 1.0, 0.3761], ["N", 0.6667, 0.1667, 0.3761], ["N", 0.8333, 0.5, 0.3761], ["N", 0.0, 0.8333, 0.3761], ["N", 1.0, 0.3333, 0.3761], ["H", 0.3333, 1.0, 0.3535], ["H", 0.1667, 0.1667, 0.3535], ["H", 0.3333, 0.5, 0.3535], ["H", 0.5, 0.8333, 0.3535], ["H", 0.6667, 0.6667, 0.3535], ["H", 0.6667, 0.1667, 0.3535], ["H", 0.8333, 0.5, 0.3535], ["H", 0.0, 0.8333, 0.3535], ["H", 1.0, 0.3333, 0.3535], ["Ga", 0.0022, 0.5015, 0.0075], ["Ga", 0.1687, 0.8388, 0.9994], ["Ga", 0.0027, 0.0004, 0.9994], ["Ga", 0.1713, 0.3348, 0.001], ["Ga", 0.3388, 0.6704, 0.9997], ["Ga", 0.3364, 0.1677, 0.9992], ["Ga", 0.5034, 0.5016, 0.9986], ["Ga", 0.6667, 0.8344, 0.0009], ["Ga", 0.5017, 0.003, 0.0008], ["Ga", 0.666, 0.3341, 0.9989], ["Ga", 0.8354, 0.6681, 0.9999], ["Ga", 0.8364, 0.1651, 0.0005], ["N", 0.1692, 0.6704, 0.0134], ["N", 0.3355, 0.0014, 0.0147], ["N", 0.1698, 0.1669, 0.0142], ["N", 0.3369, 0.5014, 0.0139], ["N", 0.5011, 0.8374, 0.0152], ["N", 0.5014, 0.3355, 0.0139], ["N", 0.6688, 0.6675, 0.014], ["N", 0.8366, 0.9995, 0.0146], ["N", 0.6719, 0.1712, 0.0139], ["N", 0.8335, 0.4994, 0.0142], ["N", 0.9996, 0.8329, 0.0141], ["N", 0.002, 0.334, 0.0146], ["Ga", 0.1692, 0.6694, 0.0578], ["Ga", 0.334, 0.0008, 0.0573], ["Ga", 0.1673, 0.166, 0.0571], ["Ga", 0.3345, 0.5003, 0.057], ["Ga", 0.5006, 0.8344, 0.0576], ["Ga", 0.4997, 0.3336, 0.0569], ["Ga", 0.6664, 0.6666, 0.0571], ["Ga", 0.834, 0.9994, 0.0574], ["Ga", 0.6673, 0.1674, 0.0571], ["Ga", 0.8313, 0.4997, 0.058], ["Ga", 0.9999, 0.8336, 0.0571], ["Ga", 0.0001, 0.3315, 0.0583], ["N", 0.0, 0.5, 0.0715], ["N", 0.1667, 0.8333, 0.0715], ["N", 0.0, 0.0, 0.0715], ["N", 0.1667, 0.3333, 0.0715], ["N", 0.3333, 0.6667, 0.0715], ["N", 0.3333, 0.1667, 0.0715], ["N", 0.5, 0.5, 0.0715], ["N", 0.6667, 0.8333, 0.0715], ["N", 0.5, 0.0, 0.0715], ["N", 0.6667, 0.3333, 0.0715], ["N", 0.8333, 0.6667, 0.0715], ["N", 0.8333, 0.1667, 0.0715], ["Ga", 0.0, 0.5, 0.1147], ["Ga", 0.1667, 0.8333, 0.1147], ["Ga", 0.0, 0.0, 0.1147], ["Ga", 0.1667, 0.3333, 0.1147], ["Ga", 0.3333, 0.6667, 0.1147], ["Ga", 0.3333, 0.1667, 0.1147], ["Ga", 0.5, 0.5, 0.1147], ["Ga", 0.6667, 0.8333, 0.1147], ["Ga", 0.5, 0.0, 0.1147], ["Ga", 0.6667, 0.3333, 0.1147], ["Ga", 0.8333, 0.6667, 0.1147], ["Ga", 0.8333, 0.1667, 0.1147], ["N", 0.1667, 0.6667, 0.1288], ["N", 0.3333, 1.0, 0.1288], ["N", 0.1667, 0.1667, 0.1288], ["N", 0.3333, 0.5, 0.1288], ["N", 0.5, 0.8333, 0.1288], ["N", 0.5, 0.3333, 0.1288], ["N", 0.6667, 0.6667, 0.1288], ["N", 0.8333, 1.0, 0.1288], ["N", 0.6667, 0.1667, 0.1288], ["N", 0.8333, 0.5, 0.1288], ["N", 0.0, 0.8333, 0.1288], ["N", 1.0, 0.3333, 0.1288], ["Ga", 0.1667, 0.6667, 0.1721], ["Ga", 0.3333, 1.0, 0.1721], ["Ga", 0.1667, 0.1667, 0.1721], ["Ga", 0.3333, 0.5, 0.1721], ["Ga", 0.5, 0.8333, 0.1721], ["Ga", 0.5, 0.3333, 0.1721], ["Ga", 0.6667, 0.6667, 0.1721], ["Ga", 0.8333, 1.0, 0.1721], ["Ga", 0.6667, 0.1667, 0.1721], ["Ga", 0.8333, 0.5, 0.1721], ["Ga", 0.0, 0.8333, 0.1721], ["Ga", 1.0, 0.3333, 0.1721], ["N", 0.0, 0.5, 0.1862], ["N", 0.1667, 0.8333, 0.1862], ["N", 0.0, 0.0, 0.1862], ["N", 0.1667, 0.3333, 0.1862], ["N", 0.3333, 0.6667, 0.1862], ["N", 0.3333, 0.1667, 0.1862], ["N", 0.5, 0.5, 0.1862], ["N", 0.6667, 0.8333, 0.1862], ["N", 0.5, 0.0, 0.1862], ["N", 0.6667, 0.3333, 0.1862], ["N", 0.8333, 0.6667, 0.1862], ["N", 0.8333, 0.1667, 0.1862], ["Ga", 0.0, 0.5, 0.2294], ["Ga", 0.1667, 0.8333, 0.2294], ["Ga", 0.0, 0.0, 0.2294], ["Ga", 0.1667, 0.3333, 0.2294], ["Ga", 0.3333, 0.6667, 0.2294], ["Ga", 0.3333, 0.1667, 0.2294], ["Ga", 0.5, 0.5, 0.2294], ["Ga", 0.6667, 0.8333, 0.2294], ["Ga", 0.5, 0.0, 0.2294], ["Ga", 0.6667, 0.3333, 0.2294], ["Ga", 0.8333, 0.6667, 0.2294], ["Ga", 0.8333, 0.1667, 0.2294], ["N", 0.1667, 0.6667, 0.2436], ["N", 0.3333, 1.0, 0.2436], ["N", 0.1667, 0.1667, 0.2436], ["N", 0.3333, 0.5, 0.2436], ["N", 0.5, 0.8333, 0.2436], ["N", 0.5, 0.3333, 0.2436], ["N", 0.6667, 0.6667, 0.2436], ["N", 0.8333, 1.0, 0.2436], ["N", 0.6667, 0.1667, 0.2436], ["N", 0.8333, 0.5, 0.2436], ["N", 0.0, 0.8333, 0.2436], ["N", 1.0, 0.3333, 0.2436], ["H", 0.3333, 1.0, 0.2661], ["H", 0.1667, 0.1667, 0.2661], ["H", 0.3333, 0.5, 0.2661], ["H", 0.5, 0.8333, 0.2661], ["H", 0.6667, 0.6667, 0.2661], ["H", 0.6667, 0.1667, 0.2661], ["H", 0.8333, 0.5, 0.2661], ["H", 0.0, 0.8333, 0.2661], ["H", 1.0, 0.3333, 0.2661], ["O", 0.4686, 0.9949, 0.6619], ["Zr", 0.8547, 0.1989, 0.8754], ["O", 0.9458, 0.2873, 0.708], ["Zr", 0.7613, 0.7645, 0.7533], ["O", 0.8322, 0.7565, 0.7083], ["Zr", 0.3329, 0.4996, 0.6866], ["O", 0.6493, 0.1516, 0.9111], ["O", 0.0655, 0.6965, 0.7027], ["O", 0.1418, 0.141, 0.9129], ["O", 0.6458, 0.8391, 0.9612], ["O", 0.9716, 0.4729, 0.7467], ["O", 0.3009, 0.7764, 0.741], ["Zr", 0.9584, 0.5143, 0.8172], ["O", 0.0242, 0.1632, 0.7717], ["O", 0.3289, 0.1688, 0.6593], ["O", 0.4701, 0.1177, 0.7931], ["Zr", 0.7274, 0.8475, 0.878], ["Zr", 0.2807, 0.7985, 0.6925], ["O", 0.1431, 0.3158, 0.9612], ["O", 0.211, 0.9535, 0.7726], ["O", 0.0241, 0.0181, 0.9586], ["O", 0.1268, 0.9643, 0.7109], ["O", 0.8383, 0.0392, 0.908], ["O", 0.1937, 0.5574, 0.7101], ["O", 0.7643, 0.5028, 0.8369], ["O", 0.983, 0.48, 0.8599], ["O", 0.8138, 0.7496, 0.8562], ["O", 0.4873, 0.2417, 0.8438], ["Ta", 0.634, 0.3775, 0.8666], ["O", 0.8011, 0.5176, 0.8993], ["O", 0.5081, 0.5156, 0.6607], ["O", 0.283, 0.5301, 0.8485], ["O", 0.2656, 0.3318, 0.7125], ["O", 0.3546, 0.673, 0.9606], ["O", 0.6802, 0.5573, 0.7409], ["Ta", 0.2811, 0.4655, 0.8109], ["O", 0.9727, 0.0784, 0.7195], ["O", 0.7253, 0.2482, 0.8525], ["O", 0.5266, 0.3333, 0.7131], ["O", 0.9998, 0.98, 0.6608], ["O", 0.7291, 0.9225, 0.743], ["Ta", 0.689, 0.5281, 0.9324], ["O", 0.6936, 0.1946, 0.7454], ["O", 0.7927, 0.3609, 0.7944], ["O", 0.6722, 0.671, 0.9129], ["O", 0.5278, 0.5194, 0.9574], ["O", 0.5678, 0.8374, 0.9054], ["Zr", 0.6503, 0.145, 0.8114], ["O", 0.8634, 0.138, 0.6571], ["Zr", 0.3937, 0.9759, 0.7574], ["Zr", 0.9899, 0.1344, 0.8176], ["Zr", 0.1198, 0.0738, 0.7474], ["O", 0.9596, 0.8865, 0.7628], ["O", 0.5041, 0.5817, 0.713], ["Zr", 0.0208, 0.1801, 0.6817], ["O", 0.5491, 0.3388, 0.908], ["O", 0.0972, 0.4446, 0.8006], ["O", 0.3078, 0.4894, 0.7656], ["Ta", 0.5051, 0.1718, 0.9322], ["O", 0.9939, 0.4796, 0.6601], ["O", 0.1489, 0.6531, 0.8979], ["O", 0.6394, 0.3363, 0.6607], ["O", 0.5282, 0.0397, 0.9603], ["Ta", 0.9836, 0.4762, 0.7012], ["O", 0.4738, 0.4852, 0.8109], ["O", 0.5502, 0.9624, 0.8349], ["O", 0.8055, 0.4636, 0.7071], ["O", 0.8222, 0.6743, 0.7957], ["O", 0.2231, 0.2718, 0.8158], ["Zr", 0.1771, 0.5815, 0.7601], ["O", 0.0433, 0.8484, 0.9044], ["Zr", 0.8419, 0.1237, 0.7483], ["O", 0.8378, 0.6628, 0.6599], ["O", 0.037, 0.9864, 0.8205], ["Zr", 0.4759, 0.1724, 0.682], ["Ta", 0.1637, 0.9857, 0.9304], ["O", 0.5734, 0.5039, 0.862], ["Zr", 0.4084, 0.2611, 0.8042], ["O", 0.1637, 0.8677, 0.9603], ["Ta", 0.5264, 0.8182, 0.8093], ["Zr", 0.1603, 0.4884, 0.8839], ["Zr", 0.4735, 0.6519, 0.9317], ["Ta", 0.0015, 0.8281, 0.6856], ["O", 0.5879, 0.7429, 0.8449], ["O", 0.8052, 0.1136, 0.796], ["O", 0.5381, 0.9376, 0.7781], ["Zr", 0.0385, 0.827, 0.7993], ["O", 0.1792, 0.3464, 0.6583], ["O", 0.5616, 0.3695, 0.7751], ["O", 0.3424, 0.0421, 0.9114], ["O", 0.1655, 0.8403, 0.6598], ["O", 0.8263, 0.6328, 0.9598], ["O", 0.0386, 0.7225, 0.8381], ["Ta", 0.0235, 0.1816, 0.935], ["Zr", 0.7368, 0.39, 0.7524], ["O", 0.0826, 0.6669, 0.7866], ["O", 0.3954, 0.0078, 0.7138], ["Zr", 0.6717, 0.5383, 0.6921], ["O", 0.6462, 0.7493, 0.7926], ["O", 0.6463, 0.3431, 0.9583], ["Zr", 0.6671, 0.9976, 0.9355], ["O", 0.0043, 0.3127, 0.9087], ["O", 0.3506, 0.1576, 0.959], ["O", 0.3449, 0.683, 0.8014], ["O", 0.0273, 0.2723, 0.852], ["O", 0.819, 0.0239, 0.8519], ["Ta", 0.6793, 0.6317, 0.8273], ["O", 0.3215, 0.5153, 0.9079], ["Zr", 0.4394, 0.4167, 0.7434], ["O", 0.8486, 0.1424, 0.9602], ["O", 0.3084, 0.2215, 0.7628], ["O", 0.3387, 0.6849, 0.6635], ["Zr", 0.9951, 0.6684, 0.8806]]}, "structure_after_r2scan": {"lattice_angstrom": [[9.567, 5.524, 0.0], [-9.567, 5.524, 0.0], [0.0, 0.0, 45.283]], "sites_fractional": [["Ga", 0.9983, 0.4984, 0.6201], ["Ga", 0.1682, 0.8362, 0.6193], ["Ga", 0.9983, 0.996, 0.6198], ["Ga", 0.1663, 0.336, 0.6177], ["Ga", 0.3322, 0.6698, 0.6218], ["Ga", 0.3302, 0.1669, 0.6192], ["Ga", 0.4988, 0.4979, 0.6202], ["Ga", 0.6664, 0.8326, 0.6125], ["Ga", 0.4969, 0.0014, 0.6219], ["Ga", 0.6642, 0.334, 0.6206], ["Ga", 0.8345, 0.6642, 0.6196], ["Ga", 0.8342, 0.166, 0.6193], ["N", 0.1665, 0.667, 0.6062], ["N", 0.333, 0.001, 0.6048], ["N", 0.1623, 0.1654, 0.6053], ["N", 0.3354, 0.5055, 0.6059], ["N", 0.4991, 0.8349, 0.6064], ["N", 0.4979, 0.3339, 0.6049], ["N", 0.6668, 0.6651, 0.6054], ["N", 0.8338, 0.9976, 0.6043], ["N", 0.6661, 0.1659, 0.6067], ["N", 0.832, 0.4978, 0.6055], ["N", 0.9994, 0.8315, 0.6052], ["N", 0.9988, 0.3339, 0.6046], ["Ga", 0.1664, 0.6665, 0.563], ["Ga", 0.3333, 0.0003, 0.5624], ["Ga", 0.1664, 0.1664, 0.5624], ["Ga", 0.3341, 0.5013, 0.5627], ["Ga", 0.4977, 0.8338, 0.5622], ["Ga", 0.4998, 0.3332, 0.5624], ["Ga", 0.6668, 0.6646, 0.5618], ["Ga", 0.8353, 0.0014, 0.5614], ["Ga", 0.6662, 0.1667, 0.5633], ["Ga", 0.8331, 0.4991, 0.5627], ["Ga", 0.0002, 0.8332, 0.5624], ["Ga", 0.9998, 0.3339, 0.5621], ["N", 0.0, 0.5, 0.5481], ["N", 0.1667, 0.8333, 0.5481], ["N", 0.0, 0.0, 0.5481], ["N", 0.1667, 0.3333, 0.5481], ["N", 0.3333, 0.6667, 0.5481], ["N", 0.3333, 0.1667, 0.5481], ["N", 0.5, 0.5, 0.5481], ["N", 0.6667, 0.8333, 0.5481], ["N", 0.5, 0.0, 0.5481], ["N", 0.6667, 0.3333, 0.5481], ["N", 0.8333, 0.6667, 0.5481], ["N", 0.8333, 0.1667, 0.5481], ["Ga", 0.0, 0.5, 0.5049], ["Ga", 0.1667, 0.8333, 0.5049], ["Ga", 0.0, 0.0, 0.5049], ["Ga", 0.1667, 0.3333, 0.5049], ["Ga", 0.3333, 0.6667, 0.5049], ["Ga", 0.3333, 0.1667, 0.5049], ["Ga", 0.5, 0.5, 0.5049], ["Ga", 0.6667, 0.8333, 0.5049], ["Ga", 0.5, 0.0, 0.5049], ["Ga", 0.6667, 0.3333, 0.5049], ["Ga", 0.8333, 0.6667, 0.5049], ["Ga", 0.8333, 0.1667, 0.5049], ["N", 0.1667, 0.6667, 0.4908], ["N", 0.3333, 1.0, 0.4908], ["N", 0.1667, 0.1667, 0.4908], ["N", 0.3333, 0.5, 0.4908], ["N", 0.5, 0.8333, 0.4908], ["N", 0.5, 0.3333, 0.4908], ["N", 0.6667, 0.6667, 0.4908], ["N", 0.8333, 1.0, 0.4908], ["N", 0.6667, 0.1667, 0.4908], ["N", 0.8333, 0.5, 0.4908], ["N", 0.0, 0.8333, 0.4908], ["N", 1.0, 0.3333, 0.4908], ["Ga", 0.1667, 0.6667, 0.4475], ["Ga", 0.3333, 1.0, 0.4475], ["Ga", 0.1667, 0.1667, 0.4475], ["Ga", 0.3333, 0.5, 0.4475], ["Ga", 0.5, 0.8333, 0.4475], ["Ga", 0.5, 0.3333, 0.4475], ["Ga", 0.6667, 0.6667, 0.4475], ["Ga", 0.8333, 1.0, 0.4475], ["Ga", 0.6667, 0.1667, 0.4475], ["Ga", 0.8333, 0.5, 0.4475], ["Ga", 0.0, 0.8333, 0.4475], ["Ga", 1.0, 0.3333, 0.4475], ["N", 0.0, 0.5, 0.4334], ["N", 0.1667, 0.8333, 0.4334], ["N", 0.0, 0.0, 0.4334], ["N", 0.1667, 0.3333, 0.4334], ["N", 0.3333, 0.6667, 0.4334], ["N", 0.3333, 0.1667, 0.4334], ["N", 0.5, 0.5, 0.4334], ["N", 0.6667, 0.8333, 0.4334], ["N", 0.5, 0.0, 0.4334], ["N", 0.6667, 0.3333, 0.4334], ["N", 0.8333, 0.6667, 0.4334], ["N", 0.8333, 0.1667, 0.4334], ["Ga", 0.0, 0.5, 0.3902], ["Ga", 0.1667, 0.8333, 0.3902], ["Ga", 0.0, 0.0, 0.3902], ["Ga", 0.1667, 0.3333, 0.3902], ["Ga", 0.3333, 0.6667, 0.3902], ["Ga", 0.3333, 0.1667, 0.3902], ["Ga", 0.5, 0.5, 0.3902], ["Ga", 0.6667, 0.8333, 0.3902], ["Ga", 0.5, 0.0, 0.3902], ["Ga", 0.6667, 0.3333, 0.3902], ["Ga", 0.8333, 0.6667, 0.3902], ["Ga", 0.8333, 0.1667, 0.3902], ["N", 0.1667, 0.6667, 0.3761], ["N", 0.3333, 1.0, 0.3761], ["N", 0.1667, 0.1667, 0.3761], ["N", 0.3333, 0.5, 0.3761], ["N", 0.5, 0.8333, 0.3761], ["N", 0.5, 0.3333, 0.3761], ["N", 0.6667, 0.6667, 0.3761], ["N", 0.8333, 1.0, 0.3761], ["N", 0.6667, 0.1667, 0.3761], ["N", 0.8333, 0.5, 0.3761], ["N", 0.0, 0.8333, 0.3761], ["N", 1.0, 0.3333, 0.3761], ["H", 0.3333, 1.0, 0.3535], ["H", 0.1667, 0.1667, 0.3535], ["H", 0.3333, 0.5, 0.3535], ["H", 0.5, 0.8333, 0.3535], ["H", 0.6667, 0.6667, 0.3535], ["H", 0.6667, 0.1667, 0.3535], ["H", 0.8333, 0.5, 0.3535], ["H", 0.0, 0.8333, 0.3535], ["H", 1.0, 0.3333, 0.3535], ["Ga", 0.0013, 0.5008, 0.0069], ["Ga", 0.1675, 0.8379, 0.9992], ["Ga", 0.0014, 0.9993, 0.9993], ["Ga", 0.17, 0.3336, 0.0007], ["Ga", 0.3375, 0.6693, 0.9996], ["Ga", 0.3351, 0.1667, 0.9992], ["Ga", 0.5019, 0.5, 0.9985], ["Ga", 0.6656, 0.8331, 0.0008], ["Ga", 0.5, 0.0016, 0.001], ["Ga", 0.6647, 0.3328, 0.9989], ["Ga", 0.8341, 0.6669, 0.9998], ["Ga", 0.835, 0.1639, 0.0005], ["N", 0.1683, 0.6697, 0.0135], ["N", 0.3343, 0.0007, 0.0147], ["N", 0.1687, 0.1659, 0.0142], ["N", 0.3359, 0.5002, 0.0138], ["N", 0.5002, 0.8364, 0.0152], ["N", 0.5005, 0.3345, 0.0139], ["N", 0.6675, 0.6661, 0.0139], ["N", 0.8357, 0.9985, 0.0147], ["N", 0.6707, 0.17, 0.0139], ["N", 0.8325, 0.4982, 0.0142], ["N", 0.9986, 0.832, 0.014], ["N", 0.001, 0.3333, 0.0145], ["Ga", 0.1691, 0.6694, 0.0576], ["Ga", 0.3337, 0.0006, 0.0572], ["Ga", 0.1672, 0.166, 0.057], ["Ga", 0.3345, 0.5001, 0.0569], ["Ga", 0.5003, 0.8342, 0.0575], ["Ga", 0.4994, 0.3335, 0.0568], ["Ga", 0.6663, 0.6664, 0.0569], ["Ga", 0.8338, 0.9992, 0.0573], ["Ga", 0.6671, 0.1673, 0.057], ["Ga", 0.8312, 0.4995, 0.0578], ["Ga", 0.9996, 0.8335, 0.0569], ["Ga", 0.0, 0.3316, 0.0581], ["N", 0.0, 0.5, 0.0715], ["N", 0.1667, 0.8333, 0.0715], ["N", 0.0, 0.0, 0.0715], ["N", 0.1667, 0.3333, 0.0715], ["N", 0.3333, 0.6667, 0.0715], ["N", 0.3333, 0.1667, 0.0715], ["N", 0.5, 0.5, 0.0715], ["N", 0.6667, 0.8333, 0.0715], ["N", 0.5, 0.0, 0.0715], ["N", 0.6667, 0.3333, 0.0715], ["N", 0.8333, 0.6667, 0.0715], ["N", 0.8333, 0.1667, 0.0715], ["Ga", 0.0, 0.5, 0.1147], ["Ga", 0.1667, 0.8333, 0.1147], ["Ga", 0.0, 0.0, 0.1147], ["Ga", 0.1667, 0.3333, 0.1147], ["Ga", 0.3333, 0.6667, 0.1147], ["Ga", 0.3333, 0.1667, 0.1147], ["Ga", 0.5, 0.5, 0.1147], ["Ga", 0.6667, 0.8333, 0.1147], ["Ga", 0.5, 0.0, 0.1147], ["Ga", 0.6667, 0.3333, 0.1147], ["Ga", 0.8333, 0.6667, 0.1147], ["Ga", 0.8333, 0.1667, 0.1147], ["N", 0.1667, 0.6667, 0.1288], ["N", 0.3333, 1.0, 0.1288], ["N", 0.1667, 0.1667, 0.1288], ["N", 0.3333, 0.5, 0.1288], ["N", 0.5, 0.8333, 0.1288], ["N", 0.5, 0.3333, 0.1288], ["N", 0.6667, 0.6667, 0.1288], ["N", 0.8333, 1.0, 0.1288], ["N", 0.6667, 0.1667, 0.1288], ["N", 0.8333, 0.5, 0.1288], ["N", 0.0, 0.8333, 0.1288], ["N", 1.0, 0.3333, 0.1288], ["Ga", 0.1667, 0.6667, 0.1721], ["Ga", 0.3333, 1.0, 0.1721], ["Ga", 0.1667, 0.1667, 0.1721], ["Ga", 0.3333, 0.5, 0.1721], ["Ga", 0.5, 0.8333, 0.1721], ["Ga", 0.5, 0.3333, 0.1721], ["Ga", 0.6667, 0.6667, 0.1721], ["Ga", 0.8333, 1.0, 0.1721], ["Ga", 0.6667, 0.1667, 0.1721], ["Ga", 0.8333, 0.5, 0.1721], ["Ga", 0.0, 0.8333, 0.1721], ["Ga", 1.0, 0.3333, 0.1721], ["N", 0.0, 0.5, 0.1862], ["N", 0.1667, 0.8333, 0.1862], ["N", 0.0, 0.0, 0.1862], ["N", 0.1667, 0.3333, 0.1862], ["N", 0.3333, 0.6667, 0.1862], ["N", 0.3333, 0.1667, 0.1862], ["N", 0.5, 0.5, 0.1862], ["N", 0.6667, 0.8333, 0.1862], ["N", 0.5, 0.0, 0.1862], ["N", 0.6667, 0.3333, 0.1862], ["N", 0.8333, 0.6667, 0.1862], ["N", 0.8333, 0.1667, 0.1862], ["Ga", 0.0, 0.5, 0.2294], ["Ga", 0.1667, 0.8333, 0.2294], ["Ga", 0.0, 0.0, 0.2294], ["Ga", 0.1667, 0.3333, 0.2294], ["Ga", 0.3333, 0.6667, 0.2294], ["Ga", 0.3333, 0.1667, 0.2294], ["Ga", 0.5, 0.5, 0.2294], ["Ga", 0.6667, 0.8333, 0.2294], ["Ga", 0.5, 0.0, 0.2294], ["Ga", 0.6667, 0.3333, 0.2294], ["Ga", 0.8333, 0.6667, 0.2294], ["Ga", 0.8333, 0.1667, 0.2294], ["N", 0.1667, 0.6667, 0.2436], ["N", 0.3333, 1.0, 0.2436], ["N", 0.1667, 0.1667, 0.2436], ["N", 0.3333, 0.5, 0.2436], ["N", 0.5, 0.8333, 0.2436], ["N", 0.5, 0.3333, 0.2436], ["N", 0.6667, 0.6667, 0.2436], ["N", 0.8333, 1.0, 0.2436], ["N", 0.6667, 0.1667, 0.2436], ["N", 0.8333, 0.5, 0.2436], ["N", 0.0, 0.8333, 0.2436], ["N", 1.0, 0.3333, 0.2436], ["H", 0.3333, 1.0, 0.2661], ["H", 0.1667, 0.1667, 0.2661], ["H", 0.3333, 0.5, 0.2661], ["H", 0.5, 0.8333, 0.2661], ["H", 0.6667, 0.6667, 0.2661], ["H", 0.6667, 0.1667, 0.2661], ["H", 0.8333, 0.5, 0.2661], ["H", 0.0, 0.8333, 0.2661], ["H", 1.0, 0.3333, 0.2661], ["O", 0.469, 0.9961, 0.6617], ["Zr", 0.8519, 0.1965, 0.8756], ["O", 0.9424, 0.2895, 0.7077], ["Zr", 0.7582, 0.7623, 0.7541], ["O", 0.8291, 0.7564, 0.7087], ["Zr", 0.3305, 0.5015, 0.6867], ["O", 0.6442, 0.1465, 0.9114], ["O", 0.0631, 0.6991, 0.7035], ["O", 0.1371, 0.1366, 0.9127], ["O", 0.6436, 0.8351, 0.9612], ["O", 0.97, 0.4749, 0.7468], ["O", 0.3018, 0.7774, 0.7411], ["Zr", 0.9577, 0.5131, 0.8173], ["O", 0.0199, 0.1601, 0.7723], ["O", 0.3297, 0.168, 0.6592], ["O", 0.4657, 0.1167, 0.7933], ["Zr", 0.7258, 0.8457, 0.8785], ["Zr", 0.2788, 0.7986, 0.6929], ["O", 0.1403, 0.312, 0.9612], ["O", 0.2088, 0.9521, 0.7722], ["O", 0.0197, 0.0135, 0.9585], ["O", 0.1238, 0.9691, 0.7106], ["O", 0.8349, 0.036, 0.9086], ["O", 0.1909, 0.5595, 0.71], ["O", 0.7652, 0.5039, 0.8379], ["O", 0.9789, 0.4764, 0.8602], ["O", 0.8136, 0.7506, 0.8566], ["O", 0.4878, 0.242, 0.8433], ["Ta", 0.633, 0.3752, 0.8667], ["O", 0.7986, 0.5153, 0.8999], ["O", 0.5065, 0.5172, 0.6606], ["O", 0.2819, 0.532, 0.8486], ["O", 0.2602, 0.3336, 0.7124], ["O", 0.3507, 0.6691, 0.9606], ["O", 0.6741, 0.556, 0.7411], ["Ta", 0.282, 0.4686, 0.8109], ["O", 0.9695, 0.0809, 0.7202], ["O", 0.7232, 0.2478, 0.8532], ["O", 0.5213, 0.3351, 0.7123], ["O", 0.9979, 0.9799, 0.6608], ["O", 0.7266, 0.921, 0.7441], ["Ta", 0.6857, 0.5249, 0.9326], ["O", 0.6898, 0.1955, 0.7458], ["O", 0.7899, 0.3617, 0.7948], ["O", 0.6663, 0.6652, 0.9128], ["O", 0.5232, 0.5147, 0.9574], ["O", 0.5644, 0.8342, 0.9059], ["Zr", 0.6455, 0.1446, 0.8118], ["O", 0.8637, 0.1395, 0.6572], ["Zr", 0.3927, 0.9769, 0.7576], ["Zr", 0.9904, 0.1348, 0.8181], ["Zr", 0.1155, 0.0717, 0.7481], ["O", 0.9574, 0.8822, 0.7628], ["O", 0.5011, 0.5827, 0.7128], ["Zr", 0.0197, 0.1819, 0.6824], ["O", 0.5463, 0.3354, 0.9081], ["O", 0.0969, 0.4453, 0.8005], ["O", 0.3063, 0.4903, 0.7654], ["Ta", 0.5016, 0.169, 0.9323], ["O", 0.9925, 0.4839, 0.6603], ["O", 0.1461, 0.6491, 0.8979], ["O", 0.6385, 0.3337, 0.6604], ["O", 0.5237, 0.0356, 0.9604], ["Ta", 0.9801, 0.4776, 0.7015], ["O", 0.4733, 0.4864, 0.8105], ["O", 0.5525, 0.965, 0.836], ["O", 0.8012, 0.4639, 0.7075], ["O", 0.8201, 0.6695, 0.7959], ["O", 0.2221, 0.2741, 0.8158], ["Zr", 0.1764, 0.5824, 0.7601], ["O", 0.0404, 0.8447, 0.9046], ["Zr", 0.8375, 0.1218, 0.7491], ["O", 0.8347, 0.6653, 0.66], ["O", 0.0389, 0.9876, 0.8198], ["Zr", 0.4765, 0.1727, 0.6823], ["Ta", 0.1605, 0.9824, 0.9302], ["O", 0.572, 0.5019, 0.8619], ["Zr", 0.405, 0.2609, 0.8042], ["O", 0.1626, 0.8649, 0.9601], ["Ta", 0.5291, 0.8212, 0.8102], ["Zr", 0.1571, 0.4842, 0.8837], ["Zr", 0.4689, 0.6473, 0.9316], ["Ta", 0.9986, 0.8288, 0.6862], ["O", 0.5858, 0.7411, 0.8457], ["O", 0.803, 0.115, 0.797], ["O", 0.5384, 0.9408, 0.7792], ["Zr", 0.0376, 0.8252, 0.7993], ["O", 0.1777, 0.3475, 0.6583], ["O", 0.5572, 0.3664, 0.7748], ["O", 0.3394, 0.0398, 0.9112], ["O", 0.1619, 0.8382, 0.66], ["O", 0.8232, 0.6309, 0.9598], ["O", 0.0369, 0.7199, 0.8382], ["Ta", 0.0194, 0.1776, 0.9351], ["Zr", 0.7346, 0.3913, 0.7529], ["O", 0.0835, 0.6675, 0.7868], ["O", 0.3912, 0.0067, 0.7138], ["Zr", 0.6685, 0.541, 0.6924], ["O", 0.6505, 0.7535, 0.794], ["O", 0.6448, 0.3402, 0.9583], ["Zr", 0.6632, 0.9938, 0.9358], ["O", 0.0002, 0.3091, 0.9091], ["O", 0.3483, 0.1569, 0.959], ["O", 0.3493, 0.6846, 0.8015], ["O", 0.0265, 0.2721, 0.8527], ["O", 0.82, 0.0224, 0.8524], ["Ta", 0.6786, 0.6307, 0.8279], ["O", 0.3166, 0.5094, 0.9083], ["Zr", 0.4352, 0.4155, 0.7431], ["O", 0.8445, 0.1397, 0.9603], ["O", 0.3041, 0.2207, 0.7627], ["O", 0.3352, 0.6845, 0.6632], ["Zr", 0.9927, 0.6645, 0.8805]]}, "definitions": "The barrier for holes is the channel's valence edge less the insulator's, and that for electrons is the insulator's conduction edge less the channel's. By our own rule, the glass's valence edge passes over one filled level for every 20 anions, which in oxides usually puts it 0.2 to 0.7 eV under the highest, and with nitrogen can put it further. Its conduction edge passes over up to as many empty levels that are spread over fewer than ten atoms.", "run_times": ["r²SCAN and HSE06 on the channel's crystal (4 atoms): 11 s on 16 vCPUs (Intel Xeon).", "melt, quench and vibrations of the glass with PET-MAD, 6 runs (104 atoms): 2,234 to 3,612 s each on 4 vCPUs (AMD EPYC).", "r²SCAN relaxation of the glass in the DFT code, 6 runs (104 atoms): 154 to 640 s each on 16 vCPUs (AMD EPYC, Intel Xeon).", "levels of the glass in the DFT code, once with HSE06 and twice with dielectric-dependent PBE0, 6 runs (104 atoms): 223 to 588 s each on 16 vCPUs (AMD EPYC, Intel Xeon).", "melt and quench of the insulator on the channel with PET-MAD, 10 runs (281 atoms): 701 to 3,771 s each on 16 vCPUs (AMD EPYC, Intel Xeon).", "r²SCAN relaxation of the stack in the DFT code, 10 runs (371 atoms): 381 to 808 s each on 16 vCPUs (Intel Xeon)."]}